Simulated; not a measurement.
{"formula": "GeSe2", "space_group": "I-42d", "property": "a dopant's or impurity's charge states, levels and formation energy", "of": {"defect": "interstitial Ti"}, "series": ["Guests between the atoms in GeSe2 (I-42d)", "Ti between the atoms in different crystals"], "results": {"r²SCAN+rVV10": {"method": {"name": "r²SCAN+rVV10 supercell at one k-point, searched from several starting structures in PBEsol, corrected for its size, and set against HSE06's band edges, with the energies of the states that are stable or nearly so from a larger supercell of 96 atoms", "program": "VASP 6.6.1 for the supercells and the alignment of the band edges, and our DFT code for the host's permittivities, gap in HSE06 and competing phases, with our own scripts for the search, the relaxations and the size correction", "known_error": "As it's run here, against 10 measured levels of interstitials (all in Si or Ge), this method was 0.08 eV off on average, or 7% of the gap (18% at worst), where guessing mid-gap is 27% off. Any that it didn't find in the gap (2) count as at its edge. That passed our mark. The tests of the method as it's run here weren't blind: the calculation, and our rules for which values count, were refined after results on those cases had been seen, though nothing was fitted to them. Formation energies were checked only for 8 interstitial 3d metals in Si, and were 0.43 eV (16%) from measured ones on average, and mostly too low.", "formation_energies": "They are VASP's, all lowered by 0.05 eV, which is our DFT code's difference from it on single points at a charge of +1, each with its own elements. That is because VASP's PAW files here are lighter."}, "values": {"host_band_gap_in_HSE06_eV": 2.38, "stable_charges": [3, 2, 1, 0, -1, -2, -3], "transition_levels": [{"charges": "+3/+2", "above_valence_band_eV": 0.23, "below_conduction_band_eV": 2.14}, {"charges": "+2/+1", "above_valence_band_eV": 1.16, "below_conduction_band_eV": 1.21}, {"charges": "+1/0", "below_conduction_band_eV": 1.12}, {"charges": "0/-1", "above_valence_band_eV": 1.58, "below_conduction_band_eV": 0.8}, {"charges": "-1/-2", "above_valence_band_eV": 1.91, "below_conduction_band_eV": 0.47}, {"charges": "-2/-3", "above_valence_band_eV": 2.15, "below_conduction_band_eV": 0.23}], "formation_energy_with_fermi_level_at_valence_band_top_eV": {"+4": 0.77, "+3": 0.17, "+2": 0.4, "+1": 1.57, "0": 2.82, "-1": 4.39, "-2": 6.3, "-3": 8.45, "-4": 11.13}, "formation_energy_with_fermi_level_in_mid_gap_eV": 2.75, "growth_for_these_energies": {"favours_the_defect": "most", "chemical_potentials_from_elements_at_0_K_eV": {"Ti": -3.09}, "in_equilibrium_with": ["solid GeSe from Alexandria", "solid TiSe₂ from the Materials Project"]}, "unpaired_electrons": {"+3": 1, "+2": 2, "+1": null, "0": 2, "-1": 1, "-2": 0, "-3": 1}, "capture_of_a_carrier": {"charge_before": 2, "captures": "electron", "zero_phonon_line_eV": 1.21, "relaxation_energy_eV": 0.15, "mean_phonon_energy_meV": 20, "huang_rhys_factor": 7.4, "classical_barrier_to_nonradiative_capture_eV": 1.87, "emission_peak_if_radiative_eV": 1.06, "emission_width_at_300_K_eV": 0.21}, "further_charges_may_be_stable": true}, "bader_charges": {"method": "Bader's partition of r²SCAN+rVV10's density in our DFT code, on VASP's structures and spins, in units of e. They are usually much smaller than formal charges.", "by_the_cell's_charge": {"+3": {"guest": 1.63, "nearest_neighbours": [{"element": "Se", "count": 6, "mean_charge": -0.61, "in_the_perfect_crystal": -0.5}]}, "+2": {"guest": 1.44, "nearest_neighbours": [{"element": "Se", "count": 6, "in_the_perfect_crystal": -0.5}]}, "+1": {"guest": 1.36, "nearest_neighbours": [{"element": "Se", "count": 6, "in_the_perfect_crystal": -0.5}]}, "0": {"guest": 1.38, "nearest_neighbours": [{"element": "Ge", "count": 1, "mean_charge": 0.57, "in_the_perfect_crystal": 1.01}, {"element": "Se", "count": 6, "mean_charge": -0.64, "in_the_perfect_crystal": -0.5}]}, "−1": {"guest": 1.5, "nearest_neighbours": [{"element": "Ge", "count": 1, "mean_charge": 0.57, "in_the_perfect_crystal": 1.01}, {"element": "Se", "count": 5, "mean_charge": -0.66, "in_the_perfect_crystal": -0.5}]}, "−2": {"guest": 1.55, "nearest_neighbours": [{"element": "Ge", "count": 2, "mean_charge": 0.55, "in_the_perfect_crystal": 1.01}, {"element": "Se", "count": 4, "mean_charge": -0.7, "in_the_perfect_crystal": -0.5}]}, "−3": {"guest": 1.51, "nearest_neighbours": [{"element": "Ge", "count": 1, "mean_charge": 0.54, "in_the_perfect_crystal": 1.01}, {"element": "Se", "count": 5, "mean_charge": -0.7, "in_the_perfect_crystal": -0.5}]}}}, "second_code": {"method": "Our DFT code repeated the stable states in r²SCAN+rVV10 as single points on VASP's structures and spins, with its own PAW files and its own energies of the elements. It then searched each for a lower electronic state, with the spin free and the atoms held. The structures, the band edges, any change in a larger supercell and any hydrogen-like estimate are taken from the first calculation, so those aren't checked.", "levels_above_valence_band": {"(+3/+2)": {"VASP_eV": 0.23, "dft_eV": 0.23, "difference_as_percent_of_the_gap": -0.3}, "(+2/+1)": {"VASP_eV": 1.16, "dft_eV": 1.19, "difference_as_percent_of_the_gap": 0.9}, "(+1/0)": {"difference_as_percent_of_the_gap": -0.2}, "(0/−1)": {"VASP_eV": 1.58, "dft_eV": 1.58, "difference_as_percent_of_the_gap": 0.3}, "(−1/−2)": {"VASP_eV": 1.91, "dft_eV": 1.91, "difference_as_percent_of_the_gap": 0.2}, "(−2/−3)": {"VASP_eV": 2.15, "dft_eV": 2.11, "difference_as_percent_of_the_gap": -1.7}}, "formation_energy_from_the_elements_in_mid_gap": {"VASP_eV": -0.28, "dft_eV": -0.34, "difference_as_percent": -18.7}, "search_by_charge": {"+3": "It found no state more than 0.05 eV lower.", "+2": "It found no state more than 0.05 eV lower.", "+1": "It found no state more than 0.05 eV lower.", "0": "It found no state more than 0.05 eV lower.", "−1": "It found no state more than 0.05 eV lower.", "−2": "It found no state more than 0.05 eV lower.", "−3": "It found no state more than 0.05 eV lower."}}, "g0w0": {"method": "Our DFT code ran G₀W₀ from r²SCAN, without spin–orbit coupling, on the host's own cell, with a k-mesh of 4×4×4, and on the defect's closed shells, with the supercell's 48 sites and one k-point. A closed shell's quasiparticle gives the level with the atoms held, and our own code corrects that for the cell's size, taking its charge as a point. VASP's energy of the relaxation that follows is added where an electron leaves, and subtracted where one arrives. A level that takes several electrons at once is the mean of its steps. These levels weren't converged in the cell's size or checked against measurements, and a d or f level can depend strongly on the functional from which G₀W₀ starts.", "host's_gap_eV": 2.7, "levels": {"(−2/−3)": {"r²SCAN+rVV10's_level_as_percent_of_HSE06's_gap": 90, "G₀W₀'s_level_above_its_valence_band_eV": 2.52, "as_percent_of_its_gap": 93, "steps": [{"from_charge": -2, "to_charge": -3, "G₀W₀'s_level_with_the_atoms_held_eV": 2.81, "r²SCAN+rVV10's_relaxation_energy_eV": 0.68, "change_in_a_larger_supercell_eV": 0.39}]}}}}, "HSE06": {"method": {"name": "HSE06 supercell at one k-point, with the atoms relaxed from where r²SCAN+rVV10 left them after a search in PBEsol, and also from where the other hybrid did, and corrected for its size, with r²SCAN+rVV10's changes of energy in a larger supercell of 96 atoms", "program": "Our DFT code, after the semilocal runs in VASP 6.6.1, with our own scripts for the search, the relaxations and the size correction", "known_error": "As it's run here, against 9 measured levels of interstitials (all in Si or Ge), this method was 0.13 eV off on average, or 12% of the gap (28% at worst), where guessing mid-gap is 26% off. Any that it didn't find in the gap (2) count as at its edge. That missed our pass mark, since it lacked over a fifth of the levels. It gave no value for 1 more. The tests of the method as it's run here weren't blind: the calculation, and our rules for which values count, were refined after results on those cases had been seen, though nothing was fitted to them."}, "values": {"host_band_gap_eV": 2.45, "stable_charges": [3, 2, 0, -1, -3], "transition_levels": [{"charges": "+3/+2", "above_valence_band_eV": 0.13, "below_conduction_band_eV": 2.31}, {"charges": "+2/0", "above_valence_band_eV": 1.38, "below_conduction_band_eV": 1.06}, {"charges": "0/-1", "above_valence_band_eV": 1.8, "below_conduction_band_eV": 0.64}, {"charges": "-1/-3", "above_valence_band_eV": 2.08, "below_conduction_band_eV": 0.36}], "further_charges_may_be_stable": true}}, "DD-RSH-CAM": {"method": {"name": "DD-RSH-CAM supercell at one k-point, with the atoms relaxed from where r²SCAN+rVV10 left them after a search in PBEsol, and corrected for its size, with r²SCAN+rVV10's changes of energy in a larger supercell of 96 atoms", "program": "Our DFT code, after the semilocal runs in VASP 6.6.1, with our own scripts for the search, the relaxations and the size correction", "known_error": "As it's run here, against 9 measured levels of interstitials (all in Si or Ge), this method was 0.23 eV off on average, or 20% of the gap (54% at worst), and mostly too high, where guessing mid-gap is 26% off. Any that it didn't find in the gap (2) count as at its edge. That missed our pass mark, since it lacked over a fifth of the levels. It gave no value for 1 more. The tests of the method as it's run here weren't blind: the calculation, and our rules for which values count, were refined after results on those cases had been seen, though nothing was fitted to them."}, "values": {"host_band_gap_eV": 2.85, "stable_charges": [3, 2, 0, -1, -3], "transition_levels": [{"charges": "+3/+2", "above_valence_band_eV": 0.22, "below_conduction_band_eV": 2.63}, {"charges": "+2/0", "above_valence_band_eV": 1.65, "below_conduction_band_eV": 1.2}, {"charges": "0/-1", "above_valence_band_eV": 2.26, "below_conduction_band_eV": 0.59}, {"charges": "-1/-3", "above_valence_band_eV": 2.33, "below_conduction_band_eV": 0.53}], "further_charges_may_be_stable": true}}}, "formation_energy_from_the_elements_in_mid_gap": {"about": "The guest comes from its element at 0 K, and any atom that it replaces returns to its own, so no compound limits their chemical potentials. The Fermi level is in the middle of HSE06's gap, and each method has its own lowest charge there. The elements have r²SCAN's structures and magnetic orders in each method, but for weak moments and moves worth under 0.05 eV, and any change that r²SCAN found in a larger supercell is added in each. Unless it's noted otherwise, the r²SCAN and rev-vdW-DF2 values are VASP's, shifted by our DFT code's difference from it on single points in r²SCAN. The HSE06 value comes from the same code and supercells as its levels, with no dispersion forces. The rev-vdW-DF2 value comes from single points in VASP on r²SCAN's structures and spins, at each charge within 0.5 eV of the lowest in r²SCAN. HSE06's and rev-vdW-DF2's formation energies haven't been checked against measurements. The charge in mid-gap is +1 in r²SCAN+rVV10, +2 in HSE06, −1 in rev-vdW-DF2. HSE06's value rests on elemental Ti, and a hybrid is poorly suited to a metal with partly filled d bands.", "r²SCAN+rVV10": {"program": "VASP, shifted towards our DFT code", "charge": 1, "energy_eV": -0.34}, "HSE06": {"program": "our DFT code", "charge": 2, "energy_eV": -0.67, "by_charge_with_fermi_level_at_valence_band_top_eV": {"+3": -3.25, "+2": -3.11, "0": -0.35, "−1": 1.45, "−3": 5.62}}, "rev-vdW-DF2": {"program": "VASP, shifted towards our DFT code", "charge": -1, "energy_eV": -0.42}, "agreement": {"on_the_sign": "they agree", "spread_eV": 0.33, "spread_as_percent_of_the_mean_size": 69}}, "explaining_quantities": {"about": "These are for the first supercell, and the charges that came out stable, except those whose energy is only an estimate. Each functional relaxes from the last one's structure, and stops once it's predicted to gain under 8 meV more (16 in r²SCAN, after its first step), so distances may be a few hundredths of an Å off its own minimum, or still the last one's. One k-point can split bonds that should be equal, by as much as 6% for a soft centre in a narrow gap, and so a splitting of that size doesn't show a real distortion. A guest's move off its site may be false too. Orbitals are Kohn–Sham ones at the supercell's one k-point, which misses the band edges, and count from that functional's own valence-band top with no correction for the cell's charge, so they aren't transition levels. The nearest atoms needn't all be bonded.", "host_band_edges_on_r²SCAN+rVV10's_structure_with_the_mean_potentials_aligned": {"r²SCAN+rVV10": {"valence_band_top_eV": 0.0, "conduction_band_bottom_eV": 1.8}, "HSE06": {"valence_band_top_eV": -0.28, "conduction_band_bottom_eV": 2.09}}, "host_static_permittivity_in_r²SCAN_principal_values": [9.4, 9.4, 10.5], "r²SCAN+rVV10": {"moments_and_shares": "within VASP's atomic spheres", "by_charge": {"+3": {"nearest_atoms_Å": {"Se": [2.55, 2.56, 2.71, 2.74, 2.85, 2.85]}, "largest_move_of_a_host_atom_Å": 0.53, "the_cell's_moment_μB": 1, "moment_on_the_guest_μB": 0.9, "highest_filled_orbital": {"eV": -0.06, "percent_on_the_guest": 62}, "lowest_empty_orbital": {"eV": 0.74, "percent_on_the_guest": 77}}, "+2": {"nearest_atoms_Å": {"Se": [2.55, 2.6, 2.77, 2.77, 2.86, 2.87]}, "largest_move_of_a_host_atom_Å": 0.55, "the_cell's_moment_μB": 2, "moment_on_the_guest_μB": 1.43, "highest_filled_orbital": {"eV": 0.69, "percent_on_the_guest": 77}, "lowest_empty_orbital": {"eV": 1.41, "percent_on_the_guest": 59}}, "+1": {"is_settled": false, "nearest_atoms_Å": {"Se": [2.56, 2.57, 2.71, 2.73, 2.84, 2.86]}, "largest_move_of_a_host_atom_Å": 0.54, "the_cell's_moment_μB": 3, "moment_on_the_guest_μB": 1.58, "highest_filled_orbital": {"eV": 1.2, "percent_on_the_guest": 64}, "lowest_empty_orbital": {"eV": 1.66, "percent_on_the_guest": 9}}, "0": {"nearest_atoms_Å": {"Se": [2.55, 2.65, 2.71, 2.85, 3.05, 3.07], "Ge": [2.72]}, "largest_move_of_a_host_atom_Å": 0.91, "the_cell's_moment_μB": 2, "moment_on_the_guest_μB": 1.39, "highest_filled_orbital": {"eV": 1.21, "percent_on_the_guest": 67}, "lowest_empty_orbital": {"eV": 1.81, "percent_on_the_guest": 16}}, "-1": {"nearest_atoms_Å": {"Se": [2.47, 2.58, 2.68, 2.72, 2.84], "Ge": [2.68]}, "largest_move_of_a_host_atom_Å": 0.98, "the_cell's_moment_μB": 1, "moment_on_the_guest_μB": 0.85, "highest_filled_orbital": {"eV": 0.89, "percent_on_the_guest": 64}, "lowest_empty_orbital": {"eV": 1.61, "percent_on_the_guest": 53}}, "-2": {"nearest_atoms_Å": {"Se": [2.41, 2.42, 2.45, 2.71], "Ge": [2.58, 2.74]}, "largest_move_of_a_host_atom_Å": 0.91, "the_cell's_moment_μB": 0, "highest_filled_orbital": {"eV": 0.59, "percent_on_the_guest": 9}, "lowest_empty_orbital": {"eV": 1.47, "percent_on_the_guest": 47}}, "-3": {"nearest_atoms_Å": {"Se": [2.43, 2.46, 2.61, 2.71, 2.72], "Ge": [2.7]}, "largest_move_of_a_host_atom_Å": 1.31, "the_cell's_moment_μB": 1, "moment_on_the_guest_μB": 0.71, "highest_filled_orbital": {"eV": 0.83, "percent_on_the_guest": 63}, "lowest_empty_orbital": {"eV": 1.39, "percent_on_the_guest": 54}}}}, "HSE06": {"moments_and_shares": "Hirshfeld's and Voronoi's, in our DFT code", "by_charge": {"+3": {"nearest_atoms_Å": {"Se": [2.55, 2.55, 2.72, 2.74, 2.82, 2.82]}, "largest_move_of_a_host_atom_Å": 0.55, "the_cell's_moment_μB": 1, "moment_on_the_guest_μB": 0.95, "highest_filled_orbital": {"eV": -0.21, "percent_on_the_guest": 1}, "lowest_empty_orbital": {"eV": 1.53, "percent_on_the_guest": 62}}, "+2": {"nearest_atoms_Å": {"Se": [2.58, 2.6, 2.78, 2.79, 2.88, 2.89]}, "largest_move_of_a_host_atom_Å": 0.55, "the_cell's_moment_μB": 2, "moment_on_the_guest_μB": 1.64, "highest_filled_orbital": {"eV": 0.39, "percent_on_the_guest": 67}, "lowest_empty_orbital": {"eV": 2.32, "percent_on_the_guest": 21}}, "0": {"nearest_atoms_Å": {"Se": [2.57, 2.66, 2.76, 2.82, 3.12, 3.12], "Ge": [2.71]}, "largest_move_of_a_host_atom_Å": 0.94, "the_cell's_moment_μB": 2, "moment_on_the_guest_μB": 1.64, "highest_filled_orbital": {"eV": 1.04, "percent_on_the_guest": 51}, "lowest_empty_orbital": {"eV": 2.49, "percent_on_the_guest": 3}}, "-1": {"nearest_atoms_Å": {"Se": [2.47, 2.58, 2.72, 2.74, 2.82, 3.05], "Ge": [2.7]}, "largest_move_of_a_host_atom_Å": 0.97, "the_cell's_moment_μB": 1, "moment_on_the_guest_μB": 0.95, "highest_filled_orbital": {"eV": 0.74, "percent_on_the_guest": 7}, "lowest_empty_orbital": {"eV": 2.33, "percent_on_the_guest": 26}}, "-3": {"nearest_atoms_Å": {"Se": [2.46, 2.48, 2.58, 2.72, 2.73], "Ge": [2.7]}, "largest_move_of_a_host_atom_Å": 1.32, "the_cell's_moment_μB": 1, "moment_on_the_guest_μB": 0.85, "highest_filled_orbital": {"eV": 0.56, "percent_on_the_guest": 7}, "lowest_empty_orbital": {"eV": 2.13, "percent_on_the_guest": 30}}}}, "DD-RSH-CAM": {"moments_and_shares": "Hirshfeld's and Voronoi's, in our DFT code", "by_charge": {"+3": {"nearest_atoms_Å": {"Se": [2.54, 2.55, 2.74, 2.75, 2.82, 2.83]}, "largest_move_of_a_host_atom_Å": 0.54, "the_cell's_moment_μB": 1, "moment_on_the_guest_μB": 0.98, "highest_filled_orbital": {"eV": -0.2, "percent_on_the_guest": 0}, "lowest_empty_orbital": {"eV": 2.13, "percent_on_the_guest": 53}}, "+2": {"nearest_atoms_Å": {"Se": [2.6, 2.61, 2.81, 2.82, 2.92, 2.92]}, "largest_move_of_a_host_atom_Å": 0.57, "the_cell's_moment_μB": 2, "moment_on_the_guest_μB": 1.72, "highest_filled_orbital": {"eV": -0.06, "percent_on_the_guest": 45}, "lowest_empty_orbital": {"eV": 2.82, "percent_on_the_guest": 5}}, "0": {"nearest_atoms_Å": {"Se": [2.58, 2.68, 2.79, 2.83, 3.14, 3.17], "Ge": [2.77]}, "largest_move_of_a_host_atom_Å": 0.94, "the_cell's_moment_μB": 2, "moment_on_the_guest_μB": 1.74, "highest_filled_orbital": {"eV": 0.78, "percent_on_the_guest": 22}, "lowest_empty_orbital": {"eV": 2.94, "percent_on_the_guest": 3}}, "-1": {"nearest_atoms_Å": {"Se": [2.48, 2.59, 2.73, 2.75, 2.81, 3.06], "Ge": [2.72]}, "largest_move_of_a_host_atom_Å": 0.97, "the_cell's_moment_μB": 1, "moment_on_the_guest_μB": 1.0, "highest_filled_orbital": {"eV": 0.81, "percent_on_the_guest": 4}, "lowest_empty_orbital": {"eV": 2.77, "percent_on_the_guest": 12}}, "-3": {"nearest_atoms_Å": {"Se": [2.47, 2.51, 2.57, 2.72, 2.74], "Ge": [2.71]}, "largest_move_of_a_host_atom_Å": 1.3, "the_cell's_moment_μB": 1, "highest_filled_orbital": {"eV": 0.64, "percent_on_the_guest": 3}, "lowest_empty_orbital": {"eV": 2.61, "percent_on_the_guest": 23}}}}}, "structure": {"host": {"relaxed_in": "r²SCAN+rVV10", "relaxed_by": "our DFT code", "cell": {"a": 5.793, "c": 9.642}, "sites": [["Ge", "4a", 0, 0, 0], ["Se", "8d", 0.2477, 0.25, 0.125]], "starting_structure": "a calculated one from the Materials Project"}, "defect_in_r²SCAN+rVV10": {"supercell_vectors_Å": [[-11.586, 0.0, 0.0], [0.0, -11.586, 0.0], [-5.793, -5.793, 9.642]], "the_16_nearest_atoms_from_the_guest_by_charge_Å": {"+3": [["Se", -1.85, 1.69, -0.43], ["Se", 1.85, -1.72, -0.42], ["Se", 1.33, 1.34, 1.94], ["Se", -1.34, -1.35, 1.97], ["Se", 1.27, 1.34, -2.17], ["Se", -1.27, -1.38, -2.15], ["Ge", 3.17, 0.02, -1.47], ["Ge", -3.17, -0.05, -1.48], ["Ge", -0.01, -0.02, -3.73], ["Ge", 2.97, 2.85, 0.91], ["Ge", -2.97, -2.86, 0.93], ["Ge", -0.11, 2.8, 3.3], ["Ge", 0.11, -2.82, 3.3], ["Ge", -3.13, 3.1, 1.12], ["Ge", 3.12, -3.12, 1.13], ["Se", 1.55, 4.33, -0.25]], "+2": [["Se", 1.66, -1.89, -0.41], ["Se", -1.79, 1.83, -0.47], ["Se", -1.36, -1.4, 1.97], ["Se", 1.27, 1.39, 2.04], ["Se", 1.35, 1.28, -2.17], ["Se", -1.36, -1.29, -2.17], ["Ge", -0.02, 3.13, -1.45], ["Ge", -0.04, -3.19, -1.5], ["Ge", -0.02, 0.0, -3.71], ["Ge", 2.79, 2.97, 0.98], ["Ge", -2.87, -2.98, 0.9], ["Ge", 2.76, -0.08, 3.3], ["Ge", -2.84, 0.04, 3.27], ["Ge", 3.02, -3.13, 1.12], ["Ge", -3.08, 3.11, 1.1], ["Se", 4.28, 1.54, -0.16]], "+1, not settled": [["Se", 1.72, -1.83, -0.49], ["Se", -1.72, 1.84, -0.49], ["Se", -1.28, -1.4, 1.94], ["Se", 1.26, 1.4, 1.98], ["Se", -1.33, -1.27, -2.16], ["Se", 1.36, 1.31, -2.15], ["Ge", 0.01, 3.2, -1.47], ["Ge", 0.0, -3.19, -1.51], ["Ge", 0.0, 0.04, -3.7], ["Ge", -2.82, -2.99, 0.9], ["Ge", 2.81, 3.01, 0.96], ["Ge", 2.77, -0.04, 3.26], ["Ge", -2.79, 0.01, 3.24], ["Ge", 3.02, -3.1, 1.06], ["Ge", -3.03, 3.1, 1.07], ["Se", 4.31, 1.57, -0.17]], "0": [["Se", -2.35, 0.9, -0.44], ["Se", 1.62, -2.08, -0.27], ["Se", 1.34, 1.1, 2.09], ["Ge", 0.12, 2.58, -0.86], ["Se", 1.54, 0.9, -2.22], ["Se", -1.44, -1.72, 2.07], ["Se", -1.27, -1.63, -2.27], ["Ge", 0.15, -0.29, -3.69], ["Ge", 0.02, -3.45, -1.4], ["Ge", 2.93, 2.68, 1.06], ["Ge", -3.19, 2.45, 1.04], ["Ge", 2.8, -0.42, 3.37], ["Ge", -2.9, -3.25, 0.91], ["Se", 4.33, 1.13, -0.1], ["Ge", -2.95, -0.38, 3.41], ["Se", 1.81, 4.24, -0.26]], "-1": [["Se", 2.23, -0.86, -0.6], ["Se", 0.94, 1.36, 1.98], ["Ge", -0.25, -2.52, -0.88], ["Se", -1.45, -1.08, 1.98], ["Se", -1.65, 2.14, -0.32], ["Se", -1.56, -0.81, -2.23], ["Se", 1.3, 1.77, -2.2], ["Ge", -0.17, 0.51, -3.63], ["Ge", 0.03, 3.61, -1.25], ["Ge", 3.11, -2.38, 0.96], ["Ge", -3.12, -2.59, 0.99], ["Ge", 2.62, 0.32, 3.35], ["Ge", -2.92, 0.44, 3.33], ["Se", 1.54, -3.7, 2.15], ["Se", 1.17, -3.62, -2.52], ["Se", -1.95, -4.14, -0.32]], "-2": [["Se", -1.19, -1.09, -1.79], ["Se", -0.28, 2.29, 0.73], ["Se", 2.42, -0.16, 0.35], ["Ge", 0.18, -2.55, -0.3], ["Se", -0.98, -0.64, 2.45], ["Ge", 0.68, 1.07, -2.44], ["Ge", -2.59, -2.32, 1.64], ["Ge", 0.89, 3.88, -0.61], ["Se", -3.96, -0.7, 0.56], ["Ge", 3.46, -1.81, 1.7], ["Se", 2.29, 2.91, -2.19], ["Se", -1.54, -4.05, 0.43], ["Se", 1.87, -3.56, -1.68], ["Se", 1.89, -0.41, -3.93], ["Ge", -2.47, 1.07, 3.7], ["Se", 2.14, 2.56, 3.18]], "-3": [["Se", -1.47, 1.57, -1.13], ["Se", 1.85, -0.05, -1.62], ["Se", 0.79, -2.3, 0.95], ["Ge", -0.75, -1.73, -1.94], ["Se", -2.03, -0.74, 1.65], ["Se", 1.12, 1.99, 1.48], ["Ge", 2.73, -1.59, -0.07], ["Ge", 2.65, 0.66, 2.8], ["Ge", -0.33, 3.36, -2.26], ["Ge", -3.44, -2.15, 0.25], ["Se", 1.06, -0.65, 4.0], ["Ge", 2.58, 3.43, 0.09], ["Se", -2.25, -3.53, -1.16], ["Se", -1.98, -0.73, -3.81], ["Ge", -3.41, 1.05, 2.61], ["Se", 4.21, -0.5, 1.5]]}}}, "notes": {"on all the methods": ["Charges from +4 to −4 were calculated, in a supercell of 48 atoms whose images lie 11.6 Å apart. There, at one mean-value k-point, away from Γ, VASP relaxed 171 defect structures with PBEsol, and then, with r²SCAN+rVV10, the best at each charge that the defect held. A relaxation stops, often at its first step in the second functional, once it is predicted to gain under 4 meV more in the first or 8 meV in the second (16 after its first step), and that gain is counted. One that runs out of steps may have up to 50 meV left. The size correction (after Kumagai and Oba) uses a static permittivity of 9.4 to 10.5 by axis. Of the structures in PBEsol, 96 began from random places, at charges of +3, +2, +1, 0, −1, −2, −3 and −4, and four of these came to no usable end. Where PBEsol left other forms near the best there, the lowest few were relaxed in r²SCAN+rVV10 too. Last, ten in PBEsol began from the best structure of a nearby charge. That stage, with its finds carried to nearby charges, lowered the first supercell's own state by 0.26 eV at −2, 0.12 eV at −3 and 0.24 eV at −4. Since the first supercell's size can decide between close structures, eleven more of them, at charges of 0, −1, −2, −3 and −4, were relaxed in r²SCAN+rVV10 in a larger one too. So were six that came of relaxing a winner's structure at a nearby charge in the first supercell, at charges of −1, −2, −3 and −4. For the charge 0 such a structure lies 0.12 eV (5% of HSE06's gap) below the earlier choice there, and about level with it in the first supercell. It takes that one's place in both cells. For the charge −2 such a structure lies 0.24 eV (10% of HSE06's gap) below the earlier choice there, and 0.12 eV above it in the first supercell. It takes that one's place in both cells. For the charge −3 such a structure lies 0.31 eV (13% of HSE06's gap) below the earlier choice there, and 0.31 eV below it in the first supercell. It began from a structure that had won at −4, and takes the earlier one's place in both cells. For the charge −4 such a structure lies 0.42 eV (18% of HSE06's gap) below the earlier choice there, and 0.21 eV below it in the first supercell. It takes that one's place in both cells. A structure that was replaced didn't go on to the hybrids, in which it could be the lower.", "The search was cut short on the side of more negative charges, so one that isn't counted may be stable near the conduction band.", "Only its likeliest places and some random ones were calculated, so a lower one may have been missed.", "A guest that takes a host atom's site, and leaves that atom between the others, can count as this defect too, but the search often misses such forms. The values aren't compared with those of the two as separate defects, which may cost less.", "Only the nearest neighbours are listed, so longer bonds may be left out.", "Every value leaves out spin–orbit coupling, which in r²SCAN+rVV10 narrows the host's gap by 0.06 eV (4%).", "The host was relaxed with its symmetry kept. On a coarser k-mesh that both codes took, VASP's gap with the supercell's PAW files differs from our DFT code's in HSE06 by +0.000 eV (+0.0%), and in DD-RSH-CAM by −0.019 eV (−0.7%).", "DD-RSH-CAM's share of exact exchange comes from the electronic permittivity in r²SCAN, and wasn't made self-consistent. Fitted to the screening in the random-phase approximation on r²SCAN's bands, its inverse range is 1.19 Å⁻¹.", "The search can still miss a lower structure. In 91 settled defects of a random sample, twelve further random starting structures at each charge that they held lowered the least energy at some Fermi level by over 0.1 eV in 11, in r²SCAN's first supercell. The median of those falls was 0.4 eV (17% of the gap), and the largest 1.9 eV. Counting unstable charges too, 27 of 424 states fell by over 0.1 eV. This record's values include no such further random structures.", "At a charge of −2, −3 and −4, the stage with random starts replaced the search's earlier state, for a gain of under 0.5 eV. That earlier state may not have gone on to any larger supercell or hybrid, where it could be the lower. ", "To scale any error here, 0.1 eV is 4.2% of this crystal's gap in HSE06. The tests and other runs of ours that the methods' notes cite mostly used earlier builds of the programs."], "on r²SCAN+rVV10": ["Aligned by the mean electrostatic potential, HSE06's valence-band top lies 0.28 eV below r²SCAN+rVV10's, and its conduction-band bottom 0.29 eV above r²SCAN+rVV10's, whose gap is 1.80 eV with the supercell's settings. Unless it is said below, a deep level stays put while those edges move, so its depth changes by that edge's shift.", "With r²SCAN+rVV10, VASP also relaxed the states that are stable or nearly so in a larger supercell, of 96 atoms whose images lie 15.1 Å apart, and corrected them likewise. That changed their energies by +0.01 eV at +3, −0.06 eV at +2, −0.05 eV at +1, −0.08 eV at 0, 0.00 eV at −1, −0.06 eV at −2, +0.33 eV at −3 and +0.71 eV at −4. The results include those changes, while the structures and the relaxation that follows a capture are the first cell's. Any other charge takes the change of the nearest one that was repeated, or of that one's earlier structure where the larger cell chose another. Counting from the valence-band top, and with the structures that the larger cell chose, the first cell alone gave (+3/+2) at 0.30 eV; (+2/+1) at 1.16 eV; (+1/0) at 1.28 eV; (0/−1) at 1.50 eV; (−1/−3) at 1.86 eV; (−3/−4) at 2.30 eV. A still larger cell might move (−2/−3) by up to as much again, either way.", "At a charge of +3, with one unpaired electron and 83% of the atoms' spin on one Ti, it has 6 Se at 2.55 to 2.85 Å. At a charge of +2, with two unpaired electrons and 82% of the atoms' spin on one Ti, it has 6 Se at 2.55 to 2.87 Å. At a charge of +1, with three unpaired electrons and 69% of the atoms' spin on one Ti, it has 6 Se at 2.56 to 2.86 Å. At a charge of 0, with two unpaired electrons and 83% of the atoms' spin on one Ti, it has 6 Se at 2.55 to 3.07 Å and 1 Ge at 2.72 Å, and one Se atom has moved 0.9 Å away from it. At a charge of −1, with one unpaired electron and 78% of the atoms' spin on one Ti, it has 5 Se at 2.47 to 2.84 Å and 1 Ge at 2.68 Å, and 2 Se atoms have moved 0.7 to 1.0 Å off their sites.", "At a charge of −4 it or the atoms near it can rearrange, but the best such structure that was found misses being stable by 0.30 eV where it comes nearest: it has 4 Se at 2.27 to 2.74 Å and 1 Ge at 2.63 Å, and 3 Se atoms have moved 1.1 to 1.2 Å off their sites.", "From its element at 0 K, whatever else that would form, it costs 3.09 eV less.", "At a charge of +2 the defect can capture an electron from the conduction-band bottom, which frees 1.21 eV. The atoms then move, by 2.3 amu^½ Å in mass-weighted distance, and give 0.15 eV to phonons, so the emission peaks at 1.06 eV. Of that relaxation, 0.07 eV is the correction for the cell's size, mostly for the ions' polarisation beyond it. The motion and its forces are only those within the cell. By the forces that set off that motion, the phonons' mean energy is 20 meV, and so the Huang–Rhys factor is 7.4. That makes the band 0.13 eV wide at half its height in the cold, and 0.21 eV at 300 K. The two states' parabolas cross 1.9 eV up, which is the classical barrier to capture without light. Any error in HSE06's gap passes into these energies. Stiff modes rule the phonons' mean energy, so the Huang–Rhys factor is a lower bound. This isn't the light of a transition within Ti's own d or f shells, which wasn't calculated. In our tests of an earlier version of this method in GaN, emission peaks were 0.15 to 0.9 eV too low, or 4 to 26% of its gap.", "Where Ti has a partly filled d or f shell, its levels are less sure, since r²SCAN misplaces such a shell. The spin isn't settled, since in the first supercell, with one unpaired electron the charge of +1 lies only about 0.05 eV higher than with three. At a charge of −2 and −3 even the tetrahedra far from the defect turn, though they keep their bonds, so the energy there depends more than usual on the cell's size. That near the valence-band top, and at so high a charge, (+3/+2) may not lie in the gap at all, given the error of the correction for the cell's size. That near the conduction-band bottom, and at so high a charge, (−2/−3) may not lie in the gap at all, given the error of the correction for the cell's size.", "At a charge of +4, where it isn't stable, the last carriers may be the band's own, which only so small a cell holds near the defect. The size correction reaches 3.1 eV in the first supercell, so the energy at a charge of +4 and +3 is less sure. The level (+3/+2) lies inside r²SCAN's own valence band, and would leave the gap if it moved with that edge to HSE06's. The level (−2/−3) lies inside r²SCAN's own conduction band, and would leave the gap if it moved with that edge to HSE06's. The charge +1 is stable by only 0.04 eV, which is within this method's error, so it may not be stable at all. Its structure at a charge of −2 and −3 isn't described here, and may differ by bonds that are broken or made.", "The chemical potentials rest on energies at 0 K in r²SCAN+rVV10, by our DFT code, of the elements, the host and any competing phases, each relaxed within its symmetry and searched for lower magnetic states in small cells. Those phases were picked from lists of known and predicted crystals by earlier calculations and learned potentials' estimates, so one may have been missed. Unmeasured cells that seem to be only the host with a little of the guest weren't counted."], "on HSE06": ["Our DFT code then relaxed the perfect cell and 14 of the defect's structures in HSE06, on the same lattice but without dispersion forces. The perfect cell's atoms moved by up to 0.02 Å, which gained 0.05 eV, and the defect's structures were given the same moves beforehand. The valence-band top and the gap of 2.44 eV are HSE06's by our DFT code for the crystal's own cell, whose atoms were relaxed likewise, but on a k-mesh and with its symmetry kept. That widened the gap by 0.07 eV.", "At each structure's end our DFT code searched for a lower electronic state, with the net spin free. The atoms were held in that search, so it can miss a state that is lower only once they have moved. For the states that count it found none more than 0.03 eV lower.", "At a charge of +1 the defect was also relaxed from the structure and spin that it has in DD-RSH-CAM, which gave no clearly lower state that it holds tightly.", "With r²SCAN+rVV10, VASP also relaxed the states that are stable or nearly so in a larger supercell, of 96 atoms whose images lie 15.1 Å apart, and corrected them likewise. That changed their energies by +0.01 eV at +3, −0.06 eV at +2, −0.05 eV at +1, −0.08 eV at 0, 0.00 eV at −1, −0.06 eV at −2, +0.33 eV at −3 and +0.71 eV at −4. HSE06 wasn't run in that cell, and its energies at those charges are given the same changes. A still larger cell might move a level by up to as much again, either way. Any other charge takes the change of the nearest one that was repeated, or of that one's earlier structure where the larger cell chose another.", "As the Fermi level rises through the gap, the defect's charge goes from +3 to +2, then 0, then −1, then −3. (+3/+2) lies 0.13 eV above the valence-band top and 2.31 eV below the conduction-band bottom. (+2/0) lies 1.38 eV above the valence-band top and 1.06 eV below the conduction-band bottom. It takes more than one electron at once (negative U), and there the charge +1 lies 0.18 eV higher. (0/−1) lies 1.80 eV above the valence-band top and 0.64 eV below the conduction-band bottom. (−1/−3) lies 2.08 eV above the valence-band top and 0.36 eV below the conduction-band bottom. It takes more than one electron at once (negative U), and there the charge −2 lies 0.13 eV higher.", "At a charge of +3, with one unpaired electron and 91% of the atoms' spin on one Ti, it has 6 Se at 2.55 to 2.82 Å. At a charge of +2, with two unpaired electrons and 82% of the atoms' spin on one Ti, it has 6 Se at 2.58 to 2.89 Å. At a charge of 0, with two unpaired electrons and 81% of the atoms' spin on one Ti, it has 6 Se at 2.57 to 3.12 Å and 1 Ge at 2.71 Å, and one Se atom has moved 0.9 Å away from it. At a charge of −1, with one unpaired electron and 84% of the atoms' spin on one Ti, it has 5 Se at 2.47 to 2.82 Å and 1 Ge at 2.70 Å, and 2 Se atoms have moved 0.8 to 1.0 Å off their sites. At a charge of −3, with one unpaired electron and 81% of the atoms' spin on one Ti, it has 5 Se at 2.46 to 2.73 Å and 1 Ge at 2.70 Å, and 2 Se atoms have moved 1.1 to 1.3 Å off their sites.", "At a charge of −2 it can rearrange, but the best such structure that was found misses being stable by 0.13 eV where it comes nearest: it has 4 Se at 2.38 to 2.73 Å and 2 Ge at 2.56 to 2.71 Å, and 3 Se atoms have moved 0.7 to 0.9 Å off their sites.", "The defect's own relaxation in HSE06 gained 0.04 eV at +4, 0.03 eV at +3, 0.03 eV at +2, 0.04 eV at +1, 0.03 eV at 0, 0.04 eV at −1, 0.04 eV at −2, 0.06 eV at −3 and 0.04 eV at −4.", "The following capture's numbers are only for information, and aren't settled, since one of its two states isn't counted as stable. Its luminescence isn't settled, since in one parabola the forces would account for under half of the relaxation within the cell (as where a bond forms or breaks, or more rarely where one k-point sets the two states' unlike orientations apart in energy), so these numbers are only for information. The atoms then move, by 16.0 amu^½ Å in mass-weighted distance, and give 0.92 eV to phonons, so the emission peaks at 0.33 eV. Of that relaxation, 0.06 eV is the correction for the cell's size, mostly for the ions' polarisation beyond it. The motion and its forces are only those within the cell. By the forces that set off that motion, the phonons' mean energy is 9 meV, and so the Huang–Rhys factor is 99. That makes the band 0.22 eV wide at half its height in the cold, and 0.52 eV at 300 K. The two states' parabolas cross 0.03 eV up, which is the classical barrier to capture without light. Any error in HSE06's gap passes into these energies. That isn't among the levels above, since the state at a charge of +1 misses being stable by 0.18 eV where it comes nearest. In that state, with three unpaired electrons and 61% of the atoms' spin on one Ti, it has 6 Se at 2.56 to 2.86 Å.", "Where Ti has a partly filled d or f shell, its levels are less sure, since its starting structures and spins come from semilocal functionals, and a hybrid too can misplace such a shell. At a charge of −3 even the tetrahedra far from the defect turn, though they keep their bonds, so the energy there depends more than usual on the cell's size. That near the valence-band top, and at so high a charge, (+3/+2) may not lie in the gap at all, given the error of the correction for the cell's size.", "HSE06 often makes so wide a gap too narrow, by a few tenths of an eV or, in the widest, by over 2 eV, so levels may lie further from one edge or both than is given, and one just inside the true gap may be missed."], "on DD-RSH-CAM": ["Our DFT code then relaxed the perfect cell and 13 of the defect's structures in DD-RSH-CAM, on the same lattice but without dispersion forces. The perfect cell's atoms moved by up to 0.02 Å, which gained 0.07 eV, and the defect's structures were given the same moves beforehand. The valence-band top and the gap of 2.85 eV are DD-RSH-CAM's by our DFT code for the crystal's own cell, whose atoms were relaxed likewise, but on a k-mesh and with its symmetry kept. That widened the gap by 0.09 eV. DD-RSH-CAM's share of exact exchange falls from 100% at short range to 14% at long range, which is the inverse of the crystal's electronic permittivity, and is half way between at 0.4 Å.", "At each structure's end our DFT code searched for a lower electronic state, with the net spin free. The atoms were held in that search, so it can miss a state that is lower only once they have moved. At a charge of +4 it found a state 0.04 eV lower, with a net moment of 0.0 μB, which isn't counted, since a carrier is in a band or a wide orbital there, which gains too much by exchange with itself in so small a cell.", "With r²SCAN+rVV10, VASP also relaxed the states that are stable or nearly so in a larger supercell, of 96 atoms whose images lie 15.1 Å apart, and corrected them likewise. That changed their energies by +0.01 eV at +3, −0.06 eV at +2, −0.05 eV at +1, −0.08 eV at 0, 0.00 eV at −1, −0.06 eV at −2, +0.33 eV at −3 and +0.71 eV at −4. DD-RSH-CAM wasn't run in that cell, and its energies at those charges are given the same changes. A still larger cell might move a level by up to as much again, either way. Any other charge takes the change of the nearest one that was repeated, or of that one's earlier structure where the larger cell chose another.", "As the Fermi level rises through the gap, the defect's charge goes from +3 to +2, then 0, then −1, then −3. (+3/+2) lies 0.22 eV above the valence-band top and 2.63 eV below the conduction-band bottom. (+2/0) lies 1.65 eV above the valence-band top and 1.20 eV below the conduction-band bottom. It takes more than one electron at once (negative U), and there the charge +1 lies 0.26 eV higher. (0/−1) lies 2.26 eV above the valence-band top and 0.59 eV below the conduction-band bottom. (−1/−3) lies 2.33 eV above the valence-band top and 0.53 eV below the conduction-band bottom. It takes more than one electron at once (negative U), and there the charge −2 lies 0.43 eV higher.", "That puts (+3/+2) 2.14 eV, (+2/+1) 1.21 eV, (+1/0) 1.12 eV, (0/−1) 0.80 eV, (−1/−2) 0.47 eV and (−2/−3) 0.23 eV below HSE06's conduction-band bottom.", "At a charge of +3, with one unpaired electron and 92% of the atoms' spin on one Ti, it has 6 Se at 2.54 to 2.83 Å. At a charge of +2, with two unpaired electrons and 86% of the atoms' spin on one Ti, it has 6 Se at 2.60 to 2.92 Å. At a charge of 0, with two unpaired electrons and 86% of the atoms' spin on one Ti, it has 5 Se at 2.58 to 3.14 Å and 1 Ge at 2.77 Å, and one Se atom has moved 0.9 Å away from it. At a charge of −1, with one unpaired electron and 87% of the atoms' spin on one Ti, it has 5 Se at 2.48 to 2.81 Å and 1 Ge at 2.72 Å, and 2 Se atoms have moved 0.8 to 1.0 Å off their sites. At a charge of −3, with one unpaired electron and 86% of the atoms' spin on one Ti, it has 5 Se at 2.47 to 2.74 Å and 1 Ge at 2.71 Å, and 2 Se atoms have moved 1.1 to 1.3 Å off their sites.", "At a charge of −2 it can rearrange, but the best such structure that was found misses being stable by 0.43 eV where it comes nearest: it has 4 Se at 2.39 to 2.73 Å and 2 Ge at 2.56 to 2.71 Å, and 3 Se atoms have moved 0.7 to 0.9 Å off their sites.", "The defect's own relaxation in DD-RSH-CAM gained 0.04 eV at +4, 0.02 eV at +3, 0.06 eV at +2, 0.14 eV at +1, 0.07 eV at 0, 0.05 eV at −1, 0.05 eV at −2, 0.10 eV at −3 and 0.05 eV at −4.", "The following capture's numbers are only for information, and aren't settled, since one of its two states isn't counted as stable. Its luminescence isn't settled, since in one parabola the forces would account for under half of the relaxation within the cell (as where a bond forms or breaks, or more rarely where one k-point sets the two states' unlike orientations apart in energy), so these numbers are only for information. The atoms then move, by 16.9 amu^½ Å in mass-weighted distance, and give 0.62 eV to phonons, so the emission peaks at 0.84 eV. Of that relaxation, 0.05 eV is the correction for the cell's size, mostly for the ions' polarisation beyond it. The motion and its forces are only those within the cell. By the forces that set off that motion, the phonons' mean energy is 14 meV, and so the Huang–Rhys factor is 44. That makes the band 0.22 eV wide at half its height in the cold, and 0.43 eV at 300 K. The two states' parabolas cross 0.28 eV up, which is the classical barrier to capture without light. Any error in DD-RSH-CAM's gap passes into these energies. That isn't among the levels above, since the state at a charge of +1 misses being stable by 0.26 eV where it comes nearest. In that state, with one unpaired electron and 65% of the atoms' spin on one Ti, it has 6 Se at 2.61 to 2.94 Å.", "Where Ti has a partly filled d or f shell, its levels are less sure, since its starting structures and spins come from semilocal functionals, and a hybrid too can misplace such a shell. That near the valence-band top, and at so high a charge, (+3/+2) may not lie in the gap at all, given the error of the correction for the cell's size."]}, "run_times": ["HSE06 single point, with a search for lower states, in our DFT code, 2 runs (48 to 49 atoms): 215 to 358 s each on 8 vCPUs (AMD EPYC).", "HSE06 relaxation, with a search for lower states, in our DFT code, 16 runs (48 to 49 atoms): 300 to 2,007 s each on 8 vCPUs (AMD EPYC, Intel Xeon).", "HSE06 band edges of the host in our DFT code, 2 runs (6 atoms): 14 to 20 s each on 16 vCPUs (AMD EPYC).", "HSE06 relaxation of the host's own cell in our DFT code (6 atoms): 11 s on 8 vCPUs (AMD EPYC).", "DD-RSH-CAM single point, with a search for lower states, in our DFT code, 2 runs (48 to 49 atoms): 403 to 998 s each on 8 vCPUs (AMD EPYC).", "DD-RSH-CAM relaxation, with a search for lower states, in our DFT code, 16 runs (48 to 49 atoms): 378 to 6,971 s each on 8 vCPUs (AMD EPYC, Intel Xeon).", "DD-RSH-CAM band edges of the host in our DFT code, 2 runs (6 atoms): 26 to 28 s each on 16 vCPUs (AMD EPYC).", "DD-RSH-CAM relaxation of the host's own cell in our DFT code (6 atoms): 17 s on 8 vCPUs (AMD EPYC).", "HSE06 single point of a reference in our DFT code (2 atoms): 21 s on 8 vCPUs (AMD EPYC).", "r²SCAN+rVV10 single point, with a search for lower states, in our DFT code, 8 runs (48 to 49 atoms): 47 to 811 s each on 8 vCPUs (AMD EPYC, Intel Xeon).", "r²SCAN+rVV10 single point of a reference in our DFT code (2 atoms): 7 s on 8 vCPUs (AMD EPYC).", "G₀W₀ of the host in our DFT code (6 atoms): 13 s on 16 vCPUs (AMD EPYC).", "G₀W₀ of a doped supercell in our DFT code (49 atoms): 168 s on 16 vCPUs (Intel Xeon)."]}